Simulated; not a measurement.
{"formula": "K2NbOF5", "space_group": "I4", "property": "Bader charges", "method": {"name": "r²SCAN, with Bader's analysis of the density", "program": "our DFT code", "known_error": "In our tests on over 100 crystals, our DFT code's and VASP's mean charges of an element differed by 0.01 e in the median, and by about 0.3 e at most, in perchlorates, where our DFT code's match a calculation with all the electrons."}, "notes": ["Sites are numbered by element in the order of the structure's list, and are given only where an element's atoms differ by 0.05 e or more.", "A Bader charge is not an oxidation state: in a salt it's usually smaller, and in an alloy it also counts how the atoms share the space.", "Our own script averages the atoms' charges, and gives any maximum of the density on a bond between two like atoms of a non-metal or metalloid to those atoms.", "The remaining notes are on the crystal's structure and ground state.", "In a wide-gap oxide of Ti, V, Nb, Ta, Mo or W, the gap in r²SCAN is typically 0 to 15% below the measured edge of absorption, by our tests."], "values": {"mean_charges_e": {"K": 0.91, "Nb": 2.98, "O": -1.08, "F": -0.74}, "charges_of_unlike_sites_e": {"F1": -0.81, "F2": -0.73}, "mean_basin_volumes_Å3": {"K": 20.3, "Nb": 8.8, "O": 19.2, "F": 16.9}}, "structure": {"cell": {"a": 5.787, "c": 9.37}, "sites": [["K", "4b", 0, 0.5, 0], ["Nb", "2a", 0, 0, 0.2375], ["O", "2a", 0, 0, 0.0494], ["F", "2a", 0, 0, 0.4614], ["F", "8c", 0.1532, 0.7027, 0.2591]], "relaxed_in": "r²SCAN", "starting_structure": "a calculated one from the Alexandria database"}, "ground_state": {"method": "r²SCAN", "program": "our DFT code", "energy_above_hull_meV_per_atom": 48, "magnetic_order": "none"}, "notes_on_the_results": {"notes": ["The basins leave out 2% of the cell, where the density is under 0.001 electrons per bohr³.", "The remaining notes are on the crystal's structure and ground state.", "The crystal's relaxation began in space group P1 with 9 atoms in the primitive cell, and ended within 0.03 Å of the higher symmetry of space group I4."]}, "run_times": {"this_property": ["Our DFT code, r²SCAN single point with Bader charges (9 atoms, 294 k-points): 20 s on 16 vCPUs (Intel Xeon)."]}}